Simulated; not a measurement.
{"formula": "Pd4P", "space_group": "Pm", "property": "plasma frequency and Fermi velocity", "method": {"name": "r²SCAN", "program": "The DFT code and BoltzTraP2 26.3.1", "known_error": "In our tests on 28 metals, its plasma frequencies missed the measured ones by 13% in the median and were mostly too high, most of all in the magnets Fe and FeSn, at 1.7 and 2.6 times the measured."}, "notes": ["BoltzTraP2 interpolated the bands from 1886 irreducible k-points. The sums over the Fermi surface are at 300 K, without spin–orbit coupling. The plasma frequency is Drude's, unscreened. All electrons are taken to have one mean free path λ, which isn't calculated. Correlations that make electrons heavier are left out."], "structure": {"cell": {"a": 5.148, "b": 7.562, "c": 5.713, "beta": 90.02}, "sites": [["Pd", "1a", 0, 0, 0], ["Pd", "1a", 0.2479, 0, 0.503], ["Pd", "1b", 0.5093, 0.5, 0.4472], ["Pd", "1b", 0.7236, 0.5, 0.9626], ["Pd", "2c", 0.0473, 0.3144, 0.3029], ["Pd", "2c", 0.2058, 0.3162, 0.8133], ["Pd", "2c", 0.5457, 0.1921, 0.1664], ["Pd", "2c", 0.7026, 0.1901, 0.6624], ["P", "1a", 0.4184, 0, 0.8762], ["P", "1a", 0.8329, 0, 0.3689], ["P", "1b", 0.9206, 0.5, 0.6054]], "relaxed_in": "r²SCAN", "starting_structure": "a calculated one from the Materials Project"}, "values": {"plasma_frequency_eV": 2.48, "rms_fermi_velocity_1e5_m_per_s": 3.18, "resistivity_times_mean_free_path_1e-16_ohm_m2": 27.6, "lowest_plasma_frequency_eV": 1.83, "highest_plasma_frequency_eV": 2.84, "resistivity_times_mean_free_path_along_best_axis_1e-16_ohm_m2": 22.6, "resistivity_times_mean_free_path_along_worst_axis_1e-16_ohm_m2": 46.5}, "ground_state": {"method": "r²SCAN", "program": "dft", "energy_above_hull_meV_per_atom": 18, "magnetic_order": "none"}, "notes_on_the_results": {"notes": ["The plasma frequency is 2.84 eV along b, 2.64 at 7° from a and 1.83 at 7° from the normal to the ab plane, with a root mean square of 2.48. On their own k-mesh, these sums have 0.34 states per eV and atom at the Fermi level.", "The resistivity times λ is 22.6 × 10⁻¹⁶ Ω m² along b, 23.2 at 5° from a and 46.5 at 5° from the normal to the ab plane, with a harmonic mean of 27.6."]}, "run_times": {"this_property": ["r²SCAN single point with band energies, 9 runs (15 atoms, 200 k-points): from 16 s (bands at 105 k-points) to 2.7 min (bands at 700 k-points) on 16 vCPUs, summing to 9.2 min.", "BoltzTraP2, band interpolation and Boltzmann transport, 4 runs (15 atoms, 7 bands): from 3 s (105 irreducible k-points) to 21 s (1,886 irreducible k-points) on 4 vCPUs (AMD EPYC), summing to 31 s.", "Together these used 2.5 vCPU-hours."]}}